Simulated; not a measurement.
{"material": "amorphous SiO₂/largely crystalline HfO₂ with an oxide layer of Al, at 3.6×10¹⁴ cations/cm²", "family": "thinner and thicker dipole layers between amorphous silica and largely crystalline hafnia", "design": {"dopant": "Al", "codopant": null, "share": 50, "cations": 4}, "added_cations_1e14_per_cm2": {"Al": 3.63}, "method": "Learned potentials made this structure. NEP89 quenched the two films, and PET-MAD relaxed them, and then, with every mass set to 25 u, melted the middle of the stack at 5000 K, held it at 3200 K for 4.5 ps, cooled it to 1400 K in 9 ps and then to 100 K, and relaxed it. r²SCAN at 500 eV (PAW, Γ point, dipole correction) then relaxed it for up to 12 steps, towards 0.12 eV/Å. Atoms tagged 0 stayed where the potentials put them, and those tagged 2 moved as one body. The undoped stacks' and crystalline oxides' values were calculated beforehand in the DFT code, with the same PAW files. A threshold shift is the vacuum step of a blank, which is the same stack with a layer of HfO₂, less this stack's. The blank's layer has as many cations as this one. What HSE06 adds to the blank is taken from a blank with eight. No cell was tested for whether bonds still join the silica to the hafnia.", "check_against_measurements": "At this dose the method failed its check. With La, Al and Y, mean shifts from the blank were 0.165 V off, where predicting no shift gives 0.166, though the three came out in the measured order. From the stack with no layer, which wasn't the check's zero, they were 0.05 V off. The measured values were interpolated or scaled from other doses, and the other elements and quantities are unchecked at this one. Measured with Al alone, in other stacks: +40 mV for each 10¹⁴/cm² (Suarez-Segovia et al., IEEE Electron Device Letters), and +0.12 V for 0.56 nm of its oxide (Zheng et al., IEEE Transactions on Electron Devices, 2022).", "limits": "There is no silicon channel, gate metal or fixed charge, and the layer was put at the interface by hand. The potentials have no explicit long-range electrostatics. PET-MAD's energies favour large dipoles more than r²SCAN's do, so it probably exaggerates differences between layers. The slab's free faces can set its gap. The melt's height is fixed by an assumed volume for each oxide, which the added thickness mostly repeats.", "note": "This is one small glass. Its step scatters from glass to glass by 0.6 to 1.2 V, depending on the layer, so only the mean of many is a prediction. A state's shares are as the DFT code divides it among the atoms, and another division would give other shares.", "zero_of_the_shifts": "The blank only adds HfO₂ to HfO₂, which should shift nothing, yet its vacuum step lies 0.21 ± 0.05 V from that of the stack with no layer, for an unknown cause. So the zero of these shifts is unsure by about that much, and those from the blank were mostly more negative than the measured ones.", "threshold_shift_of_all_cells_V": {"mean": 0.254, "standard_error": 0.081, "cells": 128, "mean_from_the_stack_with_no_layer": 0.468}, "r2SCAN": {"vacuum_step_hafnia_less_silica_eV": -2.471, "slab_gap_eV": 3.929, "highest_filled_state_shares": {"O": 0.97, "Si": 0.03, "Hf": 0.0, "Al": 0.0}, "lowest_empty_state_shares": {"O": 0.39, "Si": 0.0, "Hf": 0.61, "Al": 0.0}, "threshold_shift_V": 2.146, "largest_force_left_eV_per_angstrom": 0.075, "dopants": {"Al": {"effective_coordination_number": 3.98, "oxygen_bond_angstrom": 1.799, "share_of_its_oxygens_on_Si": 0.67, "share_of_its_oxygens_on_Hf": 0.33}}, "Si_O_Si_bridges": 40, "oxygens_on_one_Si": 16, "O_O_bonds": 0}, "structure_from_the_learned_potentials": {"cell_angstrom": [10.5, 10.5, 28.0], "elements": "O Si O O O O Si O O O Si O O O Si O O Si O Si O Si O O O Si O Si Si O Si Si O O O O Si O O O O O Si O O O O O Si Si Si Si O O O O O O O O Si O O Si Si Si O O Si O Si O Hf O O O Hf Hf Hf O O O Hf Hf O O O Hf Hf O O Hf O O O O Hf O O Hf Hf Hf O O O O O O Hf O Hf O O O O O Hf O Hf Hf O Hf O Hf O O O O O O Hf O Hf O O O O O Hf Hf O O O O Al Al O O Al O O Al O O", "tags": "1010111101100101101110101000101111011100001000010010101001000001011011002222222111221221121211111221122211222111212121212121212122112212121112111111111111", "positions_angstrom": [[9.653, 2.813, 13.456], [9.276, 6.598, 9.045], [9.203, 0.313, 10.57], [2.996, 5.014, 5.328], [7.68, 2.085, 11.654], [5.517, 7.915, 11.252], [2.154, 7.962, 15.532], [0.55, 0.117, 12.636], [1.563, 6.036, 7.059], [8.548, 6.215, 10.425], [0.211, 0.507, 11.072], [9.256, 2.443, 7.612], [2.486, 1.594, 9.052], [8.066, 8.008, 12.221], [8.118, 1.306, 7.501], [6.765, 10.193, 11.205], [3.776, 6.082, 12.091], [5.619, 5.34, 8.599], [1.116, 10.131, 10.066], [2.652, 0.22, 10.026], [6.863, 3.44, 13.762], [3.418, 9.474, 7.582], [4.273, 3.794, 12.906], [8.483, 7.932, 8.526], [7.877, 1.121, 14.208], [4.455, 5.193, 6.031], [5.246, 6.572, 5.668], [1.819, 4.564, 6.395], [7.757, 0.65, 15.732], [4.248, 5.209, 7.689], [5.335, 3.915, 14.126], [1.034, 3.504, 10.437], [9.067, 4.102, 16.872], [10.474, 4.436, 11.146], [0.328, 7.123, 8.991], [6.618, 5.857, 12.292], [6.616, 8.813, 12.074], [2.552, 3.978, 10.852], [0.644, 3.569, 8.9], [4.739, 2.2, 7.745], [10.146, 8.079, 6.617], [4.772, 8.794, 7.006], [8.174, 6.376, 11.985], [6.522, 4.073, 8.08], [7.016, 1.912, 6.467], [3.622, 9.763, 9.185], [6.17, 6.789, 8.127], [3.142, 0.103, 11.559], [5.922, 2.996, 6.989], [5.887, 7.631, 6.753], [7.684, 0.867, 10.524], [8.675, 8.676, 7.101], [4.639, 2.841, 15.176], [8.685, 10.321, 7.15], [0.745, 2.022, 11.038], [0.257, 4.085, 6.292], [2.465, 3.141, 6.916], [9.169, 5.65, 12.984], [2.119, 8.528, 7.435], [7.323, 1.287, 8.916], [10.026, 3.853, 7.746], [3.101, 0.407, 6.849], [5.366, 3.873, 5.729], [5.265, 6.326, 11.471], [0.922, 7.451, 7.498], [8.018, 2.428, 13.219], [6.211, 8.811, 13.66], [9.201, 5.213, 8.146], [2.995, 4.629, 12.288], [5.321, 5.388, 10.151], [3.167, 1.871, 7.597], [7.318, 8.254, 6.263], [9.546, 2.632, 21.142], [8.191, 9.636, 22.603], [2.941, 6.132, 22.613], [8.191, 6.132, 22.604], [9.559, 6.131, 21.136], [6.89, 4.379, 22.242], [9.559, 9.633, 21.134], [8.73, 6.063, 18.801], [3.533, 1.378, 16.823], [1.457, 6.51, 18.668], [1.644, 7.882, 22.243], [6.896, 7.882, 22.234], [5.369, 5.379, 14.884], [8.133, 0.896, 20.653], [5.741, 2.634, 22.671], [5.181, 2.668, 17.343], [4.98, 5.903, 16.782], [2.883, 4.374, 20.662], [0.938, 4.597, 17.145], [1.636, 0.884, 22.25], [6.696, 2.488, 18.798], [0.844, 0.727, 17.839], [0.015, 10.463, 15.113], [6.485, 7.371, 16.967], [7.96, 8.07, 18.537], [0.489, 2.632, 22.672], [5.412, 4.38, 20.858], [0.122, 2.733, 17.315], [2.387, 4.677, 18.553], [4.307, 6.132, 21.14], [0.163, 4.38, 20.86], [5.751, 6.137, 22.662], [2.42, 1.109, 13.99], [1.571, 2.839, 18.778], [2.895, 7.884, 20.658], [5.411, 0.886, 20.858], [4.295, 2.634, 21.149], [4.121, 2.482, 19.052], [2.673, 1.015, 18.593], [6.286, 4.484, 17.399], [5.752, 9.631, 22.664], [8.936, 1.106, 16.843], [5.422, 7.884, 20.846], [1.728, 8.89, 16.889], [6.89, 0.885, 22.241], [9.572, 7.935, 17.298], [4.306, 9.634, 21.142], [10.333, 9.806, 16.888], [2.932, 2.635, 22.631], [2.86, 7.863, 18.449], [8.134, 4.373, 20.654], [7.951, 4.158, 18.525], [0.5, 6.136, 22.667], [9.258, 9.733, 18.951], [2.94, 9.635, 22.614], [9.29, 2.605, 19.019], [0.163, 0.886, 20.859], [2.882, 0.896, 20.663], [7.234, 7.833, 15.13], [7.988, 9.53, 15.849], [1.638, 4.379, 22.249], [8.183, 2.634, 22.622], [4.131, 6.269, 18.843], [0.174, 7.883, 20.849], [6.486, 1.143, 16.602], [8.146, 7.884, 20.649], [7.735, 0.788, 18.629], [10.046, 6.074, 16.637], [6.713, 9.622, 18.698], [0.499, 9.63, 22.665], [3.729, 4.3, 17.111], [0.971, 6.87, 15.451], [0.56, 1.323, 14.16], [2.343, 10.133, 13.043], [3.586, 9.688, 18.985], [3.475, 7.31, 16.381], [10.432, 4.472, 12.849], [8.581, 6.49, 15.33], [1.679, 4.61, 13.249], [2.951, 2.093, 15.313], [2.487, 8.778, 14.19], [1.144, 2.458, 15.526]]}, "structure_after_r2SCAN": {"cell_angstrom": [10.5, 10.5, 28.0], "elements": "O Si O O O O Si O O O Si O O O Si O O Si O Si O Si O O O Si O Si Si O Si Si O O O O Si O O O O O Si O O O O O Si Si Si Si O O O O O O O O Si O O Si Si Si O O Si O Si O Hf O O O Hf Hf Hf O O O Hf Hf O O O Hf Hf O O Hf O O O O Hf O O Hf Hf Hf O O O O O O Hf O Hf O O O O O Hf O Hf Hf O Hf O Hf O O O O O O Hf O Hf O O O O O Hf Hf O O O O Al Al O O Al O O Al O O", "tags": "1010111101100101101110101000101111011100001000010010101001000001011011002222222111221221121211111221122211222111212121212121212122112212121112111111111111", "positions_angstrom": [[9.475, 3.042, 13.358], [9.276, 6.598, 9.045], [9.16, 0.525, 10.602], [2.996, 5.014, 5.328], [7.534, 2.328, 11.558], [5.495, 8.06, 11.049], [1.824, 8.475, 15.454], [0.444, 0.318, 12.624], [1.563, 6.036, 7.059], [8.51, 6.326, 10.443], [0.18, 0.67, 11.052], [9.256, 2.443, 7.612], [2.486, 1.594, 9.052], [7.934, 8.198, 12.218], [8.118, 1.306, 7.501], [6.696, 10.382, 11.159], [3.673, 6.358, 11.931], [5.619, 5.34, 8.599], [1.083, 10.231, 10.098], [2.648, 0.25, 10.012], [6.729, 3.79, 13.713], [3.418, 9.474, 7.582], [4.245, 4.11, 12.743], [8.483, 7.932, 8.526], [7.547, 1.434, 14.08], [4.455, 5.193, 6.031], [5.246, 6.572, 5.668], [1.819, 4.564, 6.395], [7.37, 1.11, 15.63], [4.248, 5.209, 7.689], [5.204, 4.318, 14.024], [0.996, 3.642, 10.432], [8.691, 4.677, 16.759], [10.425, 4.6, 11.096], [0.328, 7.123, 8.991], [6.518, 6.071, 12.263], [6.495, 8.988, 11.946], [2.5, 4.18, 10.773], [0.644, 3.569, 8.9], [4.739, 2.2, 7.745], [10.146, 8.079, 6.617], [4.772, 8.794, 7.006], [8.088, 6.566, 11.983], [6.522, 4.073, 8.08], [7.016, 1.912, 6.467], [3.622, 9.763, 9.185], [6.17, 6.789, 8.127], [3.13, 0.287, 11.548], [5.922, 2.996, 6.989], [5.887, 7.631, 6.753], [7.635, 1.036, 10.516], [8.675, 8.676, 7.101], [4.378, 3.336, 15.077], [8.685, 10.321, 7.15], [0.746, 2.179, 11.072], [0.257, 4.085, 6.292], [2.465, 3.141, 6.916], [9.094, 5.85, 12.989], [2.119, 8.528, 7.435], [7.323, 1.287, 8.916], [10.026, 3.853, 7.746], [3.101, 0.407, 6.849], [5.366, 3.873, 5.729], [5.202, 6.493, 11.358], [0.922, 7.451, 7.498], [7.819, 2.726, 13.113], [5.949, 9.093, 13.479], [9.201, 5.213, 8.146], [2.926, 4.899, 12.167], [5.296, 5.426, 10.147], [3.167, 1.871, 7.597], [7.318, 8.254, 6.263], [9.028, 3.218, 21.0], [7.673, 10.222, 22.461], [2.422, 6.718, 22.471], [7.672, 6.718, 22.462], [9.04, 6.717, 20.994], [6.371, 4.966, 22.1], [9.04, 10.219, 20.992], [8.297, 6.628, 18.729], [3.161, 1.93, 16.702], [1.018, 7.024, 18.451], [1.126, 8.468, 22.1], [6.378, 8.469, 22.092], [5.162, 5.811, 14.753], [7.614, 1.482, 20.51], [5.223, 3.22, 22.528], [4.788, 3.211, 17.233], [4.6, 6.411, 16.592], [2.364, 4.96, 20.519], [0.598, 5.086, 16.925], [1.118, 1.47, 22.108], [6.264, 3.035, 18.672], [0.434, 1.25, 17.726], [-0.365, 10.908, 15.002], [6.125, 7.842, 16.838], [7.53, 8.624, 18.374], [-0.03, 3.218, 22.53], [4.893, 4.966, 20.716], [-0.284, 3.256, 17.151], [1.999, 5.192, 18.371], [3.788, 6.718, 20.998], [-0.356, 4.966, 20.717], [5.232, 6.723, 22.52], [2.176, 1.589, 13.875], [1.119, 3.387, 18.63], [2.377, 8.47, 20.516], [4.892, 1.472, 20.716], [3.776, 3.22, 21.007], [3.639, 3.119, 18.913], [2.248, 1.577, 18.447], [5.869, 5.031, 17.313], [5.234, 10.217, 22.522], [8.553, 1.644, 16.692], [4.903, 8.47, 20.704], [1.349, 9.414, 16.778], [6.371, 1.471, 22.099], [9.216, 8.451, 17.223], [3.788, 10.22, 21.0], [9.936, 10.32, 16.784], [2.414, 3.221, 22.488], [2.435, 8.396, 18.335], [7.615, 4.959, 20.512], [7.542, 4.726, 18.385], [-0.019, 6.722, 22.524], [8.807, 10.306, 18.807], [2.422, 10.221, 22.472], [8.845, 3.158, 18.871], [-0.356, 1.473, 20.717], [2.363, 1.482, 20.521], [6.934, 8.274, 15.014], [7.592, 9.994, 15.838], [1.12, 4.965, 22.107], [7.665, 3.22, 22.479], [3.684, 6.793, 18.722], [-0.345, 8.469, 20.707], [6.106, 1.657, 16.478], [7.628, 8.47, 20.506], [7.302, 1.338, 18.477], [9.747, 6.614, 16.535], [6.279, 10.172, 18.568], [-0.02, 10.216, 22.523], [3.336, 4.836, 16.905], [0.645, 7.395, 15.322], [0.303, 1.692, 14.04], [2.23, 10.554, 13.01], [3.14, 10.252, 18.865], [3.114, 7.824, 16.311], [10.364, 4.701, 12.792], [8.324, 7.01, 15.191], [1.634, 4.84, 13.175], [2.633, 2.646, 15.172], [2.323, 9.25, 14.164], [0.816, 2.899, 15.404]]}, "run_times": ["melt and quench of 2 cells with the learned potential PET-MAD, 64 runs (154 atoms): 1,910 to 7,190 s each on 4 vCPUs (AMD EPYC, Intel Xeon).", "r²SCAN relaxation, 128 runs (154 atoms): 103 to 840 s each on 16 vCPUs (AMD EPYC, Intel Xeon).", "HSE06 single point, 4 runs (154 atoms): 361 to 595 s each on 16 vCPUs (AMD EPYC)."]}